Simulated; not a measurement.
{"material": "amorphous SiO₂/largely crystalline HfO₂ with an oxide layer of 50% Al and 50% Bi", "family": "dipole layers between amorphous silica and largely crystalline hafnia", "design": {"dopant": "Bi", "codopant": "Al", "share": 50}, "added_cations_1e14_per_cm2": {"Al": 3.63, "Bi": 3.63}, "method": "Learned potentials made this structure. NEP89 quenched the two films, and PET-MAD relaxed them, and then, with every mass set to 25 u, melted the middle of the stack at 5000 K, held it at 3200 K for 4.5 ps, cooled it to 1400 K in 9 ps and then to 100 K, and relaxed it. r²SCAN at 500 eV (PAW, Γ point, dipole correction) then relaxed it for up to 12 steps, towards 0.12 eV/Å. Atoms tagged 0 stayed where the potentials put them, and those tagged 2 moved as one body. The undoped stacks' and crystalline oxides' values were calculated beforehand in the DFT code, with the same PAW files. A threshold shift is the vacuum step of a blank, which is the same stack with a layer of HfO₂, less this stack's.", "check_against_measurements": "This method missed its check: for six elements, differences between mean shifts were 0.32 V off, where 0.25 was allowed and predicting no change gives 0.44. That supports a large change's direction, and not its size. The other quantities are unchecked. Measured with Al alone, in other stacks: +40 mV for each 10¹⁴/cm² (Suarez-Segovia et al., IEEE Electron Device Letters), and +0.12 V for 0.56 nm of its oxide (Zheng et al., IEEE Transactions on Electron Devices, 2022). No measured shift was compared for Bi.", "limits": "There is no silicon channel, gate metal or fixed charge, and the layer was put at the interface by hand. The potentials have no explicit long-range electrostatics. PET-MAD's energies favour large dipoles more than r²SCAN's do, so it probably exaggerates differences between layers. The slab's free faces can set its gap. The melt's height is fixed by an assumed volume for each oxide, which the added thickness mostly repeats.", "note": "This is one small glass. Its step scatters from glass to glass by 0.6 to 1.2 V, depending on the layer, so only the mean of many is a prediction. A state's shares are as the DFT code divides it among the atoms, and another division would give other shares.", "zero_of_the_shifts": "The blank only adds HfO₂ to HfO₂, which should shift nothing, yet its vacuum step lies 0.26 ± 0.05 V from that of the stack with no layer, for an unknown cause. So the zero of these shifts is unsure by about that much, and those from the blank were mostly more negative than the measured ones.", "threshold_shift_of_all_cells_V": {"mean": -0.333, "standard_error": 0.073, "cells": 126, "mean_from_the_stack_with_no_layer": -0.07}, "r2SCAN": {"vacuum_step_hafnia_less_silica_eV": -1.513, "slab_gap_eV": 3.818, "highest_filled_state_shares": {"O": 0.78, "Si": 0.03, "Hf": 0.0, "Bi": 0.17, "Al": 0.02}, "lowest_empty_state_shares": {"O": 0.43, "Si": 0.0, "Hf": 0.08, "Bi": 0.47, "Al": 0.02}, "threshold_shift_V": -0.046, "largest_force_left_eV_per_angstrom": 0.063, "dopants": {"Al": {"effective_coordination_number": 3.96, "oxygen_bond_angstrom": 1.757, "share_of_its_oxygens_on_Si": 0.17, "share_of_its_oxygens_on_Hf": 0.58}, "Bi": {"effective_coordination_number": 3.43, "oxygen_bond_angstrom": 2.201, "share_of_its_oxygens_on_Si": 0.31, "share_of_its_oxygens_on_Hf": 0.54}}, "Si_O_Si_bridges": 43, "oxygens_on_one_Si": 10, "O_O_bonds": 0}, "structure_from_the_learned_potentials": {"cell_angstrom": [10.5, 10.5, 29.0], "elements": "O O Si O O O O Si Si O O Si O O O Si O O Si Si Si O O Si O O O Si O O Si Si O O O O O Si Si O O O Si Si O O Si O O Si O O O O O O O O O Si O Si Si O O O O Si Si O O Si O Hf O Hf O Hf Hf O O Hf Hf O O O O Hf O O O O O O O Hf O Hf O Hf O Hf O O Hf O O Hf O O O Hf O Hf O O O O O Hf O O O Hf O O O O Hf Hf O Hf Hf Hf O O O Hf O O O O O Hf O Bi O Al O O O O Al O O O O Bi Al Bi O O Bi Al", "tags": "01110100010100111001001000001100110001001010111011101010000110101111011111221112112122221122211211111212211122222222111112111212122112122221122211111111111111111111", "positions_angstrom": [[2.293, 9.936, 7.214], [8.981, 1.764, 12.159], [5.902, 8.908, 11.378], [2.711, 5.88, 10.472], [10.026, 10.475, 7.419], [0.885, 5.594, 12.356], [7.614, 9.796, 6.11], [3.198, 8.731, 6.62], [0.568, 2.601, 8.687], [3.669, 9.912, 14.388], [9.346, 1.275, 5.322], [3.426, 8.901, 13.131], [1.461, 1.271, 8.695], [9.196, 4.045, 5.454], [4.04, 1.708, 13.166], [6.46, 6.528, 9.74], [7.372, 8.743, 12.032], [6.15, 9.936, 8.266], [1.002, 10.329, 8.114], [6.736, 4.437, 11.759], [3.392, 6.002, 7.496], [3.493, 7.612, 7.772], [7.65, 5.337, 12.781], [0.441, 7.893, 5.819], [5.853, 1.203, 6.304], [0.282, 7.858, 7.461], [1.754, 5.787, 7.562], [6.083, 5.442, 6.761], [9.805, 0.708, 14.446], [5.642, 10.416, 10.744], [0.398, 6.431, 8.271], [9.341, 2.633, 6.243], [8.028, 6.686, 9.998], [3.591, 3.464, 11.053], [2.081, 8.043, 5.547], [0.166, 2.857, 7.145], [4.703, 9.292, 6.138], [2.982, 4.379, 9.834], [6.062, 10.117, 6.649], [10.09, 9.16, 5.238], [0.729, 2.49, 13.241], [6.029, 2.026, 8.765], [4.083, 3.237, 12.608], [9.2, 10.286, 6.014], [1.025, 9.528, 9.576], [1.588, 3.715, 9.331], [1.293, 9.52, 11.183], [9.614, 5.577, 7.676], [0.332, 0.012, 12.02], [3.791, 1.005, 14.636], [9.815, 2.565, 9.7], [6.267, 6.156, 8.204], [5.888, 5.349, 10.72], [4.55, 5.86, 6.295], [2.756, 9.701, 11.855], [10.116, 6.56, 5.308], [7.469, 5.895, 5.988], [5.995, 3.833, 6.765], [8.076, 2.392, 7.223], [6.395, 0.553, 9.447], [4.888, 8.512, 12.579], [9.087, 5.544, 6.099], [8.579, 2.139, 10.647], [3.85, 4.76, 8.466], [1.033, 7.946, 11.546], [9.049, 9.225, 16.102], [5.654, 7.87, 10.15], [1.309, 6.41, 11.061], [6.465, 2.39, 7.247], [7.569, 3.386, 10.847], [0.255, 6.352, 9.835], [10.254, 1.214, 12.981], [4.77, 3.735, 18.338], [5.951, 2.423, 17.009], [4.695, 0.51, 21.752], [8.187, 1.772, 23.331], [2.83, 9.856, 20.163], [1.222, 6.302, 19.755], [1.498, 3.244, 14.884], [6.433, 2.923, 23.76], [0.067, 2.85, 16.396], [4.751, 5.438, 19.483], [9.933, 4.358, 22.229], [7.897, 7.609, 18.514], [4.694, 5.76, 21.747], [9.94, 0.482, 23.706], [1.184, 0.516, 21.748], [4.689, 7.02, 23.328], [6.577, 4.924, 20.112], [1.16, 5.066, 18.083], [9.943, 8.173, 23.758], [8.19, 8.488, 21.945], [4.692, 8.487, 21.94], [6.399, 9.744, 20.169], [2.986, 3.94, 16.426], [4.688, 1.772, 23.331], [2.824, 6.946, 16.742], [9.804, 8.685, 18.241], [0.37, 0.045, 17.677], [2.779, 3.277, 18.358], [4.968, 1.336, 15.728], [1.185, 1.773, 23.33], [10.147, 7.442, 14.035], [1.184, 3.24, 21.939], [1.186, 7.023, 23.325], [3.235, 6.879, 19.582], [8.848, 2.212, 19.083], [8.309, 5.884, 19.547], [6.444, 0.482, 23.703], [4.687, 3.234, 21.936], [2.937, 5.73, 23.691], [9.94, 9.61, 22.232], [8.183, 5.766, 21.748], [2.936, 4.353, 22.226], [8.185, 3.239, 21.941], [1.179, 5.763, 21.745], [9.918, 7.198, 19.785], [1.046, 2.442, 19.165], [10.262, 7.111, 16.824], [9.996, 3.517, 18.28], [2.921, 4.43, 20.048], [2.937, 8.17, 23.757], [5.372, 6.458, 17.858], [4.637, 0.071, 19.499], [9.937, 9.989, 20.048], [6.438, 5.731, 23.704], [9.957, 4.677, 20.059], [6.437, 8.172, 23.762], [9.364, 0.723, 16.357], [6.443, 9.606, 22.234], [8.195, 0.515, 21.75], [1.247, 0.463, 19.474], [7.896, 0.614, 19.647], [6.436, 4.357, 22.231], [7.692, 6.799, 15.584], [9.935, 2.924, 23.758], [2.937, 0.481, 23.699], [8.189, 7.02, 23.332], [2.936, 2.922, 23.756], [2.645, 7.589, 13.69], [6.107, 1.37, 18.766], [1.19, 8.49, 21.934], [9.934, 5.732, 23.701], [2.94, 9.606, 22.232], [1.362, 8.175, 18.62], [8.731, 7.138, 11.916], [3.228, 4.08, 13.745], [1.15, 6.637, 13.742], [8.503, 4.832, 17.765], [2.421, 1.56, 15.273], [6.026, 4.21, 15.9], [8.264, 10.185, 18.011], [1.237, 6.188, 16.673], [4.414, 9.141, 18.108], [3.253, 1.36, 18.638], [7.797, 2.036, 16.428], [1.236, 5.423, 15.084], [8.006, 4.707, 15.445], [9.267, 7.665, 15.455], [6.428, 8.145, 17.134], [5.638, 3.699, 12.704], [7.916, 0.832, 9.94], [4.13, 5.431, 15.451], [3.098, 7.969, 18.185]]}, "structure_after_r2SCAN": {"cell_angstrom": [10.5, 10.5, 29.0], "elements": "O O Si O O O O Si Si O O Si O O O Si O O Si Si Si O O Si O O O Si O O Si Si O O O O O Si Si O O O Si Si O O Si O O Si O O O O O O O O O Si O Si Si O O O O Si Si O O Si O Hf O Hf O Hf Hf O O Hf Hf O O O O Hf O O O O O O O Hf O Hf O Hf O Hf O O Hf O O Hf O O O Hf O Hf O O O O O Hf O O O Hf O O O O Hf Hf O Hf Hf Hf O O O Hf O O O O O Hf O Bi O Al O O O O Al O O O O Bi Al Bi O O Bi Al", "tags": "01110100010100111001001000001100110001001010111011101010000110101111011111221112112122221122211211111212211122222222111112111212122112122221122211111111111111111111", "positions_angstrom": [[2.293, 9.936, 7.214], [9.04, 1.828, 12.105], [5.926, 8.961, 11.365], [2.733, 5.868, 10.458], [10.026, 10.475, 7.419], [0.893, 5.622, 12.333], [7.614, 9.796, 6.11], [3.198, 8.731, 6.62], [0.568, 2.601, 8.687], [3.657, 10.027, 14.357], [9.346, 1.275, 5.322], [3.48, 8.998, 13.106], [1.461, 1.271, 8.695], [9.196, 4.045, 5.454], [4.08, 1.771, 13.094], [6.468, 6.587, 9.72], [7.413, 8.813, 11.976], [6.15, 9.936, 8.266], [1.002, 10.329, 8.114], [6.784, 4.485, 11.711], [3.392, 6.002, 7.496], [3.493, 7.612, 7.772], [7.723, 5.394, 12.705], [0.441, 7.893, 5.819], [5.853, 1.203, 6.304], [0.282, 7.858, 7.461], [1.754, 5.787, 7.562], [6.083, 5.442, 6.761], [9.938, 0.852, 14.343], [5.637, 10.459, 10.74], [0.398, 6.431, 8.271], [9.341, 2.633, 6.243], [8.038, 6.779, 9.938], [3.667, 3.452, 10.976], [2.081, 8.043, 5.547], [0.166, 2.857, 7.145], [4.703, 9.292, 6.138], [2.989, 4.367, 9.813], [6.062, 10.117, 6.649], [10.09, 9.16, 5.238], [0.868, 2.568, 13.064], [6.029, 2.026, 8.765], [4.151, 3.29, 12.53], [9.2, 10.286, 6.014], [1.055, 9.504, 9.548], [1.586, 3.712, 9.337], [1.35, 9.537, 11.144], [9.614, 5.577, 7.676], [0.392, 0.059, 11.94], [3.826, 1.126, 14.582], [9.803, 2.588, 9.662], [6.267, 6.156, 8.204], [5.922, 5.415, 10.713], [4.55, 5.86, 6.295], [2.817, 9.742, 11.799], [10.116, 6.56, 5.308], [7.469, 5.895, 5.988], [5.995, 3.833, 6.765], [8.076, 2.392, 7.223], [6.398, 0.563, 9.437], [4.961, 8.598, 12.616], [9.087, 5.544, 6.099], [8.577, 2.166, 10.608], [3.85, 4.76, 8.466], [1.121, 7.954, 11.52], [9.199, 9.447, 15.974], [5.645, 7.914, 10.153], [1.336, 6.408, 11.03], [6.465, 2.39, 7.247], [7.58, 3.424, 10.787], [0.259, 6.357, 9.834], [10.361, 1.308, 12.867], [4.887, 4.01, 18.152], [6.026, 2.666, 16.813], [4.83, 0.826, 21.549], [8.322, 2.088, 23.128], [2.963, 10.124, 19.965], [1.368, 6.588, 19.558], [1.572, 3.406, 14.711], [6.568, 3.239, 23.557], [0.125, 3.063, 16.217], [4.887, 5.724, 19.268], [10.068, 4.674, 22.026], [8.011, 7.902, 18.327], [4.829, 6.076, 21.544], [10.075, 0.798, 23.502], [1.318, 0.832, 21.545], [4.824, 7.336, 23.125], [6.709, 5.236, 19.906], [1.298, 5.306, 17.905], [10.077, 8.489, 23.555], [8.325, 8.804, 21.742], [4.827, 8.803, 21.737], [6.522, 10.031, 19.969], [3.1, 4.131, 16.234], [4.823, 2.088, 23.128], [2.943, 7.152, 16.556], [9.944, 8.96, 18.046], [0.494, 0.329, 17.504], [2.895, 3.552, 18.187], [5.039, 1.482, 15.618], [1.319, 2.089, 23.127], [10.21, 7.604, 13.89], [1.319, 3.556, 21.736], [1.321, 7.339, 23.122], [3.372, 7.165, 19.37], [8.943, 2.505, 18.872], [8.446, 6.184, 19.351], [6.578, 0.798, 23.5], [4.822, 3.55, 21.733], [3.071, 6.046, 23.487], [10.075, 9.926, 22.029], [8.318, 6.082, 21.545], [3.07, 4.669, 22.023], [8.319, 3.555, 21.738], [1.313, 6.079, 21.542], [10.062, 7.479, 19.587], [1.157, 2.724, 18.981], [10.374, 7.326, 16.666], [10.116, 3.799, 18.103], [3.048, 4.73, 19.857], [3.072, 8.486, 23.553], [5.495, 6.73, 17.635], [4.758, 0.331, 19.291], [10.064, 10.28, 19.856], [6.572, 6.047, 23.501], [10.085, 4.965, 19.865], [6.572, 8.488, 23.559], [9.469, 1.002, 16.229], [6.578, 9.922, 22.031], [8.33, 0.831, 21.547], [1.383, 0.752, 19.281], [8.009, 0.905, 19.45], [6.57, 4.673, 22.028], [7.788, 7.046, 15.409], [10.07, 3.24, 23.555], [3.072, 0.797, 23.496], [8.324, 7.336, 23.129], [3.071, 3.238, 23.553], [2.719, 7.664, 13.637], [6.221, 1.649, 18.575], [1.324, 8.806, 21.731], [10.068, 6.048, 23.497], [3.075, 9.922, 22.028], [1.5, 8.444, 18.393], [8.768, 7.223, 11.837], [3.289, 4.197, 13.598], [1.194, 6.772, 13.627], [8.625, 5.113, 17.581], [2.475, 1.736, 15.207], [6.102, 4.448, 15.715], [8.389, 10.48, 17.822], [1.349, 6.419, 16.51], [4.543, 9.409, 17.887], [3.363, 1.639, 18.48], [7.872, 2.326, 16.22], [1.298, 5.578, 14.971], [8.092, 4.93, 15.289], [9.37, 7.892, 15.32], [6.561, 8.406, 16.906], [5.706, 3.739, 12.665], [7.92, 0.84, 9.934], [4.204, 5.649, 15.243], [3.23, 8.234, 17.961]]}, "run_times": ["melt and quench of 2 cells with the learned potential PET-MAD, 64 runs (164 atoms): 3,528 to 5,524 s each on 4 vCPUs (AMD EPYC).", "r²SCAN relaxation, 128 runs (164 atoms): 132 to 892 s each on 16 vCPUs (AMD EPYC, Intel Xeon).", "HSE06 single point, 4 runs (164 atoms): 434 to 742 s each on 16 vCPUs (AMD EPYC, Intel Xeon)."]}